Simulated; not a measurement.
{"formula": "SmPd2Al3", "space_group": "P6/mmm", "property": "sound speeds, the Debye temperature, and rough estimates of the thermal conductivity", "method": {"name": "Christoffel's equation for sound, starting from the crystal as relaxed in RPBE", "program": "dft", "run_in": "RPBE", "by_quantity": ["Debye temperature, longitudinal speed of sound, transverse speed of sound: RPBE, from the elastic constants"], "in_general": "The elastic constants, from strained cells in the ground state's own method, give the speeds and the Debye temperature. Cahill's model gives the conductivity of a glass, and Slack's formula a rough one for the crystal, with no scattering calculated and the anharmonicity guessed from Poisson's ratio. In our test on 51 measured crystals, with r²SCAN's elastic constants, Slack's was typically off by a factor of 2.6, either way. The ground state's own program gives the stresses. Our own scripts fit the elastic constants to them, and apply the published formulas.", "caveats": ["Our PAW files hold the 4f electrons of Sm in the core, as those of a trivalent ion, so its 4f moments and levels are left out unless a method treats that shell by name."]}, "values": {"longitudinal_sound_speed_of_a_polycrystal_in_km/s": 5.21, "shear_sound_speed_of_a_polycrystal_in_km/s": 2.93, "Debye_mean_of_the_sound_speeds_in_km/s": 3.25, "highest_sound_speed_in_any_direction_in_km/s": 5.68, "lowest_sound_speed_in_any_direction_in_km/s": 2.8, "acoustic_impedance_of_a_polycrystal_in_MRayl": 34.6, "Debye_temperature_from_the_elastic_constants_in_K": 366, "least_lattice_thermal_conductivity_at_300_K_by_Cahill's_model_in_W/(m_K)": 0.8, "lattice_thermal_conductivity_at_300_K_by_Slack's_formula_in_W/(m_K)": null}, "structure": {"cell": {"a": 5.49, "c": 4.262}, "sites": [["Sm", "1a", 0, 0, 0], ["Pd", "2c", "1/3", "2/3", 0], ["Al", "3g", 0.5, 0, 0.5]], "relaxed_in": "RPBE", "starting_structure": "a measured one from the Crystallography Open Database"}, "notes_on_the_results": {"notes": ["Sound, from the elastic constants by the DFT code's RPBE: in a polycrystal 5.21 km/s lengthwise and 2.93 in shear, from a bulk modulus of 104 GPa, a shear modulus of 56.8 GPa and a density of 6.63 g/cm³. Its acoustic impedance is 34.6 MRayl.", "The three waves' speeds in km/s are 5.03, 2.96 and 2.80 along a; 5.68, 2.96 and 2.96 along c. Over all directions they range from 2.80 to 5.68.", "Debye temperature: 366 K, from a mean speed of 3.25 km/s, which is over the single crystal's directions and weights the slowest waves most.", "Cahill's model gives 0.80 W/(m K) at 300 K for the conductivity that its lattice would have as a glass, which is roughly the least that it could have.", "In RPBE it is a metal, whose electrons carry and scatter heat, so Slack's estimate is left out."]}, "run_times": {"this_calculation": ["RPBE relaxation in a fixed cell for the elastic constants, 4 runs (6 atoms, 2,704 k-points): from 3 s (1 step) to 20 s (3 steps) on 16 vCPUs (AMD EPYC), summing to 44 s."]}}